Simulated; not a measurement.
{"formula": "LiCaMgSiN3", "space_group": "C2/m", "property": "lattice thermal conductivity", "of": {"temperature_K": 300}, "method": {"name": "the phonons' Boltzmann equation with three-phonon, four-phonon and isotope scattering, and wave-like tunnelling between branches, on forces from r²SCAN", "program": "The DFT code, phono3py 4.13 and FourPhonon 1.3, with our own scripts for the force constants", "known_error": "In our test of r²SCAN near 300 K on 44 crystals that are bonded in three dimensions, it lay typically 13% above single crystals' measured values and 50% above polycrystals', and one in ten was off by a factor of 2."}, "notes": ["The crystal is taken as perfectly ordered, and any mixing of its elements on one kind of site, as in a solid solution, would usually lower the conductivity, and greatly if their masses differ widely.", "The conductivity is a mean over directions, for the perfect lattice as it is at 0 K, whether or not that survives to this temperature.", "The force constants were fitted to the forces in 100 randomly displaced supercells, with Born charges found by perturbation theory with r²SCAN.", "The strongest bonds set the cubic forces' share, which says little of a loosely held atom.", "The carriers' medians are weighted by the heat that each mode carries, and that of the free path needn't be the product of the other two. These medians follow whichever modes still carry the heat, so more scattering can raise them.", "Branches are counted from the lowest at each wavevector.", "The phonons' mesh has 630 wavevectors, and a listed mode's share of the heat is that of all its equivalent wavevectors together. The modes nearest Γ also stand for the longer waves that the mesh misses, so their shares, and those of the lowest frequencies, depend on the mesh.", "Tunnelling between branches is in the conductivity, and is left out of the shares of the heat and of the medians.", "An element's sites are numbered in the order in which the structure lists them.", "Wavevectors q are in the reciprocal axes of the conventional cell. After ≡ comes the shortest equivalent one.", "The remaining notes are on the crystal's structure and ground state.", "The gap in r²SCAN is typically 20 to 30% too narrow, by our tests."], "structure": {"cell": {"a": 5.55, "b": 9.82, "c": 5.984, "beta": 97.03}, "sites": [["Li", "4i", 0.1804, 0, 0.41], ["Ca", "4g", 0, 0.1804, 0], ["Mg", "4h", 0, 0.2648, 0.5], ["Si", "4i", 0.37, 0, 0.8216], ["N", "4i", 0.3081, 0, 0.1102], ["N", "8j", 0.2464, 0.3549, 0.3103]], "relaxed_in": "r²SCAN", "starting_structure": "a calculated one from the Materials Project"}, "values": {"conductivity_W_per_m_K": 5.6, "conductivity_by_axis_W_per_m_K": {"a": 6.1, "b": 4.6, "c": 6.0}, "principal_conductivities_W_per_m_K": [4.6, 5.8, 6.3], "isotopically_pure_conductivity_W_per_m_K": 5.6, "conductivity_in_100_nm_grains_W_per_m_K": 4.4, "conductivity_by_axis_within_one_100_nm_grain_W_per_m_K": {"a": 4.7, "b": 3.8, "c": 4.6}, "frequency_below_which_heat_is_carried_in_100_nm_grains_cm-1": {"50%": 129, "90%": 376}, "percent_of_heat_by_the_lowest_three_branches_in_100_nm_grains": 53, "lattice_thermal_diffusivity_mm2_per_s": 2.2, "isochoric_heat_capacity_MJ_per_m3_K": 2.51, "heat_carriers": {"median_free_path_nm": 13, "median_speed_km_per_s": 4.5, "median_lifetime_ps": 2.7, "percent_of_heat_capacity_that_carries_half_the_heat": 1.1}, "frequency_below_which_heat_is_carried_cm-1": {"50%": 96, "90%": 340}, "percent_of_heat_by_frequency_cm-1": {"0 to 50": 13, "50 to 100": 38, "100 to 150": 15, "150 to 200": 11, "200 to 250": 6, "250 to 300": 4, "300 to 350": 3, "350 to 400": 3, "400 to 450": 1, "450 to 500": 1, "over 500": 4}, "percent_of_heat_by_branch": {"1": 17, "2": 28, "3": 18, "4": 7, "5": 3, "6": 3, "7 to 42": 24}, "modes_that_carry_the_most_heat": [{"branch": 2, "at": "q = (1/9, 0, 0)", "equivalent_wavevectors": 2, "frequency_cm-1": 36, "speed_km_per_s": 5.5, "lifetime_ps": 43, "percent_of_heat": 3.6}, {"branch": 3, "at": "q = (0, 0, 1/7)", "equivalent_wavevectors": 2, "frequency_cm-1": 74, "speed_km_per_s": 8.9, "lifetime_ps": 11, "percent_of_heat": 3.0}, {"branch": 2, "at": "q = (0, 0, 1/7)", "equivalent_wavevectors": 2, "frequency_cm-1": 43, "speed_km_per_s": 5.3, "lifetime_ps": 29, "percent_of_heat": 2.8}, {"branch": 3, "at": "q = (0, 1/5, 0)", "equivalent_wavevectors": 2, "frequency_cm-1": 54, "speed_km_per_s": 7.6, "lifetime_ps": 17, "percent_of_heat": 2.7}, {"branch": 3, "at": "q = (1/9, 0, 0)", "equivalent_wavevectors": 2, "frequency_cm-1": 58, "speed_km_per_s": 8.6, "lifetime_ps": 12, "percent_of_heat": 2.5}, {"branch": 3, "at": "q = (1/9, 1/5, 0)", "equivalent_wavevectors": 4, "frequency_cm-1": 80, "speed_km_per_s": 8.2, "lifetime_ps": 7.0, "percent_of_heat": 2.3}, {"branch": 2, "at": "q = (0, 1/5, 1/7)", "equivalent_wavevectors": 4, "frequency_cm-1": 54, "speed_km_per_s": 5.0, "lifetime_ps": 15, "percent_of_heat": 2.0}, {"branch": 1, "at": "q = (1/9, 0, 0)", "equivalent_wavevectors": 2, "frequency_cm-1": 34, "speed_km_per_s": 5.1, "lifetime_ps": 26, "percent_of_heat": 1.8}], "heat_capacity_weighted_anharmonic_linewidth_percent_of_frequency": 2.4, "cubic_forces_at_classical_thermal_displacements_percent_of_harmonic": 14, "four_phonon_percent_of_heat_carrying_phonons_scattering": 11, "tunnelling_percent_of_conductivity": 11}, "ground_state": {"method": "r²SCAN", "program": "dft", "energy_above_hull_meV_per_atom": 3, "magnetic_order": "none"}, "notes_on_the_results": {"notes": ["The direction of the lowest principal value lies along b.", "The conductivity would be 12% higher without four-phonon scattering, and unchanged in the relaxation-time approximation.", "Our own correction for the longest sound waves, which phono3py's mesh samples poorly, gives 12% of the conductivity.", "The grains' walls are taken to scatter every phonon. The conductivity in grains includes 0.63 W/(m K) of tunnelling, which was calculated again with the walls' scattering added to the modes' widths. The values by axis within one grain include tunnelling.", "Tunnelling isn't calculated again for the mean values without four-phonon scattering and with one isotope of each element, but is held at 0.63 W/(m K).", "By the fitted force constants, the lowest optical mode at Γ is 98 cm⁻¹, with 51% of its kinetic energy on N (50% on N2) and 36% on Ca; and the lowest mode of the waves that double the cell, at q = (1, 0, 1/2) ≡ (0, 1, 1/2), is 17 cm⁻¹, with 56% of its kinetic energy on N (33% on N2 and 23% on N1), 18% on Ca and 17% on Mg. Under 40 cm⁻¹ the fit can be off by tens of cm⁻¹, and can hide a weak instability. A mode can be low because its atoms are heavy, so these shares needn't show which atom is held most loosely. But a separate calculation by frozen waves gave 5i cm⁻¹ for the lowest mode of the waves that double the cell. So at least one of the two calculations is off there, and the conductivity may be too.", "The fitted force constants give no imaginary phonon.", "Its harmonic spectrum, by frozen waves, leaves it unsettled whether any mode is imaginary. The lowest came out at 5i cm⁻¹ at q = (1, 0, 1/2) ≡ (0, 1, 1/2)."]}, "run_times": {"this_property": ["Drawing of randomly displaced supercells: 2 s on 4 vCPUs (Intel Xeon).", "r²SCAN single point, 57 runs: from 6 s to 21 s (both of those: 56 atoms, 2×2×2 k-mesh) on 16 vCPUs, summing to 10 min.", "r²SCAN single point, 47 runs: from 6 s (42 atoms, 6 k-points) to 28 s (70 atoms, 4 k-points) on 4 vCPUs, summing to 10 min.", "r²SCAN DFPT permittivity and Born charges with their ground state (14 atoms, 60 k-points, further k-points of its own for the field's response): 11 s on 16 vCPUs (AMD EPYC).", "phono3py and FourPhonon, phonon Boltzmann transport with three-phonon scattering and randomly sampled four-phonon processes, after a fit of force constants to given forces (14 atoms, 630 three-phonon q-points): 6.2 min on 16 vCPUs (AMD EPYC).", "Together these used 5.1 vCPU-hours."]}}